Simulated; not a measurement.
{"formula": "NdNi2Ge2", "space_group": "I4/mmm", "property": "electric field gradients and quadrupole couplings", "method": {"name": "r²SCAN", "program": "our DFT code", "known_error": "In our tests on 74 crystals, 83 quadrupole couplings of various elements lay typically 10% from the measured ones, and within 25% four times in five, though small ones can be far off."}, "notes": ["The gradients are for atoms at rest. Vzz is the tensor's principal value of largest size. A coupling is the size of eQVzz/h, for the isotope's tabulated quadrupole moment Q (Stone, IAEA, INDC(NDS)-0833, 2021).", "The gradient at Ni is less sure than the known error says. In our repeats of gradients over 0.3 × 10²¹ V/m² that passed our other checks, our DFT code's and VASP's sizes differed by over a quarter at 17 of 48 sites of Ni and 12 of 44 of Ir, against 4% of all others.", "In our tests on five metals of lanthanides with 4f in the core, each relaxed in both codes, our DFT code's and VASP's gradients at atoms other than the lanthanide and Pt differed by up to a quarter, and small ones and their asymmetries by more.", "Any hyperfine field from the 4f moments of Nd is left out.", "The remaining notes are on the crystal's structure and ground state.", "Nd is calculated as trivalent, with its 4f electrons held in the core, so their moment and levels are left out. Its PAW file is pslibrary's, regenerated with an added f projector that was set by agreement with VASP."], "caution": "Some of these results are doubtful; see the notes after them.", "structure": {"cell": {"a": 4.118, "c": 9.827}, "sites": [["Nd", "2a", 0, 0, 0], ["Ni", "4d", 0, 0.5, 0.25], ["Ge", "4e", 0, 0, 0.3669]], "relaxed_in": "r²SCAN", "starting_structure": "a calculated one from the Materials Project"}, "values": {"sites": {"Nd": {"Vzz_1e21_V_per_m2": null}, "Ni": {"Vzz_1e21_V_per_m2": 0.52, "asymmetry": 0.0, "isotope": "61Ni", "quadrupole_coupling_size_MHz": 2.04, "highest_NQR_line_MHz": 1.02}, "Ge": {"Vzz_1e21_V_per_m2": 9.01, "asymmetry": 0.0, "Vzz_axis": "along c (towards a neighbouring Ge)", "isotope": "73Ge", "quadrupole_coupling_size_MHz": 42.7, "highest_NQR_line_MHz": 7.12}}}, "ground_state": {"method": "r²SCAN", "program": "our DFT code", "energy_above_hull_meV_per_atom": 0, "magnetic_order_without_4f_moments": "none"}, "notes_on_the_results": {"notes": ["In 10²¹ V/m², Vzz comes out as −1.81 (asymmetry 0.00) at Nd. That isn't given as a value, since the 4f electrons are frozen as a round shell, which leaves out their own gradient.", "By Löwdin's projections, Ge's p orbital along the axis of Vzz holds 0.93 electrons, and the two across it 1.12 each on average. These counts move charge from anions to cations, so they compare only between sites with like neighbours, and to about 0.03 electron. In our tests an imbalance of under 0.2 electron followed the gradient poorly.", "At Ni, a coarser mesh of k-points may change the gradient by up to a quarter, or by 0.04 × 10²¹ V/m² where it is small."]}, "run_times": {"this_property": ["Our DFT code, r²SCAN single point with electric field gradients, 2 runs (5 atoms): 22 s (2,304 k-points) and 25 s (4,800 k-points) on 4 vCPUs (AMD EPYC).", "Our DFT code, r²SCAN single point (5 atoms, 1,125 k-points): 15 s on 4 vCPUs (AMD EPYC).", "Together these used 4.1 vCPU-minutes."]}}